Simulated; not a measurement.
{"formula": "SrAlGe3", "space_group": "I4mm", "property": "Bader charges", "method": {"name": "r²SCAN, with Bader's analysis of the density", "program": "our DFT code", "known_error": "In our tests on over 100 crystals, our DFT code's and VASP's mean charges of an element differed by 0.01 e in the median, and by about 0.3 e at most, in perchlorates, where our DFT code's match a calculation with all the electrons."}, "notes": ["Sites are numbered by element in the order of the structure's list, and are given only where an element's atoms differ by 0.05 e or more.", "A Bader charge is not an oxidation state: in a salt it's usually smaller, and in an alloy it also counts how the atoms share the space.", "Our own script averages the atoms' charges, and gives any maximum of the density on a bond between two like atoms of a non-metal or metalloid to those atoms.", "Electrons between the atoms, as in an electride, count as an atom's unless the density has a maximum there."], "values": {"mean_charges_e": {"Sr": 1.42, "Al": 1.44, "Ge": -0.95}, "charges_of_unlike_sites_e": {"Ge1": -0.77, "Ge2": -1.05}, "mean_basin_volumes_Å3": {"Sr": 19.5, "Al": 10.9, "Ge": 26.8}}, "structure": {"cell": {"a": 4.822, "c": 9.523}, "sites": [["Sr", "2a", 0, 0, 0], ["Al", "2a", 0, 0, 0.3622], ["Ge", "2a", 0, 0, 0.6318], ["Ge", "4b", 0, 0.5, 0.2488]], "relaxed_in": "r²SCAN", "starting_structure": "a calculated one from the Alexandria database"}, "ground_state": {"method": "r²SCAN", "program": "our DFT code", "energy_above_hull_meV_per_atom": 133, "magnetic_order": "none"}, "notes_on_the_results": {"notes": ["The remaining notes are on the crystal's structure and ground state.", "The crystal's relaxation began in space group Fmm2 with 5 atoms in the primitive cell, and ended within 0.03 Å of the higher symmetry of space group I4mm."]}, "run_times": {"this_property": ["Our DFT code, r²SCAN single point with Bader charges (5 atoms, 800 k-points): 38 s on 4 vCPUs (Intel Xeon)."]}}